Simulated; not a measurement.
{"property": "core-level binding energies and their shifts (XPS)", "surface": "bare monoclinic HfO₂(-111)", "species": "Hf(NEtMe)4 (tetrakis(ethylmethylamido)hafnium), adsorbed whole. Its Hf is bonded to 2 O of the surface; 2 of its N are each bonded to 1 Hf of the surface; 1 of its H is bonded to 1 Hf of the surface; 1 of its C is bonded to 1 Hf of the surface.", "structure_from": "r²SCAN+rVV10 in our DFT code relaxed it, after a search with a learned potential. It's the lowest structure found in which the adsorbate stays whole, and its reactions, which may lead lower, weren't searched for. In that functional it lies at -3.79 eV from the clean slab and the free adsorbate.", "series": ["Core levels after adsorption of compounds of Hf on bare monoclinic HfO₂(-111), changing the ligands", "Core levels after adsorption of Hf(NEtMe)4 on bare oxides, changing the oxide", "Core levels after adsorption of Hf(NEtMe)4 on monoclinic HfO₂(-111), changing how the surface is ended"], "slab": "The slab was cut from the bulk crystal, with 3 trilayers, of which the lowest is held. Its back is bare and relaxed. Here its cell has 72 O, 37 Hf, 12 C, 4 N and 32 H in all, on 1.31 nm², which makes 0.76 of the added species per nm².", "definition": "A binding energy is the energy that takes one electron out of that atom's core shell, with the other electrons relaxed and the nuclei held, as in the main line of an X-ray photoelectron spectrum (XPS). It counts from the clean face's vacuum level, with the substrate's own lines held where they are on the clean face, as spectra are aligned in practice. A measured spectrum counts from the sample's Fermi level, and so lies several eV lower, so it's the distances between the lines here, the substrate's included, that compare with one. A shift is this line less the other, so that a positive one is a higher binding energy. Its initial-state part is the change in the depth of the shell's Kohn–Sham level without a hole, and its final-state part is the rest, which is negative where the hole is better screened. Satellites, multiplets and vibrations are left out.", "method": "Plane-wave PAW DFT in VASP 6.6.1, in r²SCAN, HSE06 and PBEsol, all on that one structure, with a cutoff of 450 eV, real-space projectors, Gaussian smearing of 0.05 eV, the Γ point, and the Coulomb kernel cut off across the vacuum. The PAW files are O, Hf_sv_GW, C, N_GW and H. Each energy is the difference of two self-consistent total energies, with and without the hole (ΔSCF). The hole is spherical and has no spin, and the rest of the core is frozen. The runs have no spin. The electron leaves the slab. Our own classical correction turns the thin slab, with a hole in every cell, into a thick solid with one hole. It treats the hole as a charge in a layered dielectric (after Komsa and Pasquarello, Phys. Rev. Lett. 110, 095505, 2013), whose permittivity is the slab's own answer to a field in r²SCAN. With a hole the bands' fillings are held, with few or no empty bands, so VASP's warnings of too few bands and of their order are expected. The energy is minimised until a step gains under 3 meV, or for at most 16 steps (twice, if those still gain over 30), in PBEsol from the ground state's orbitals, and then in each other functional from the last one's. That aims at the state which grows out of the ground state, though where the hole pulls an empty level down, electrons can drift into it. Charges are Bader's, from critic2, and count the hole's own. They're only a rough guide to a shift, since a hole makes its atom's basin swell, and the border between two atoms of one element moves easily. So a species' gain of Bader electrons overstates what the hole draws from the slab, most of all where its atom is bonded to the surface. A bond here is a distance within about 0.4 Å of the sum of two covalent radii.", "scale": "The calculation gives only differences, so each functional is made to match one measured line of each element, which no shift depends on: Hf 4f7/2 at 14.2 eV from the Fermi level in hafnium (as given by the X-Ray Data Booklet), with HSE06 made to match r²SCAN on HfCl4 gas instead; N 1s at 405.52 eV in NH3 gas (as given by Jana and Herbert, 2023); C 1s at 290.84 eV in CH4 gas (as given by Wang and Chong, 2025); O 1s at 539.9 eV in H2O gas (as given by Ozaki et al., 2016). ", "known_errors": "Our lab check was on OH, water and small molecules on oxides, half of them on TiO₂. r²SCAN missed 14 measured shifts between two lines of one element in one sample by 0.30 eV on average, or 11% of their mean size (HSE06 by 0.31 eV and PBEsol by 0.29 eV), and by 1.1 at most, and had the right sign in 14 of the 14 of 0.2 eV or more. It missed 4 distances between lines of unlike elements by 0.34 eV on average, or 0.16% (HSE06 by 0.26 eV and PBEsol by 0.53 eV), and by 0.5 at most. That met our own marks. It had no case like this one, with such a species on this sort of substrate, so these values' errors may be larger. A transition metal's own line in a compound is less sure: r²SCAN missed 6 measured shifts of Ti, Cr, Fe and Co between gases by 0.45 eV on average, or 18% (HSE06 by 0.30 eV). The scale of Hf is set in a metallic crystal, and carries over to other materials less well. On such scales r²SCAN's binding energies of gases were off from measurements by -0.1 to +0.1 eV for Sn, -1.2 to -0.3 eV for Ti, -1.1 to -0.3 eV for Cr, +0.3 to +0.4 eV for Fe and +0.2 to +0.9 eV for Co (at most 0.3%), and no other element was tested. A distance between such a line and another element's has that error too, and shifts between like compounds should be surer. On the molecules by which we chose the PAW files, r²SCAN's shifts differed on average from those of all-electron PySCF, whose whole core relaxes, by 0.04 eV for Hf (2%; 3 molecules; 0.25 eV in the final-state part alone), 0.04 eV for N (1%; 8 molecules; 0.02 eV in the final-state part alone), 0.05 eV for C (1%; 10 molecules; 0.03 eV in the final-state part alone) and 0.03 eV for O (2%; 8 molecules; 0.05 eV in the final-state part alone). In tests on a few insulators and semiconductors, a line moved by 0.03 eV on average and 0.16 at most with the holes twice as far apart, at the same coverage (21 holes, in PBEsol); by 0.03 eV on average and 0.10 at most with a thicker slab (9 holes, in PBEsol); by 0.01 eV on average and 0.08 at most with a finer k-mesh (15 holes, in PBEsol); by 0.03 eV on average and 0.13 at most with a cutoff of 600 eV and exact projectors (9 holes, in r²SCAN). Between our thin slabs of one compound, the distance of the substrate's own lines from each other varies by up to about 0.4 eV (0.7 in SrTiO₃). No shift of a surface species from a free molecule was checked against measurements, and such a one also has the error of the face's vacuum level. The lines are for this coverage, and include the field of the species in the other cells. In three PBEsol tests outside metals, a quarter of the coverage moved a line by 0.14 to 0.37 eV, or 14 to 27% of the species' change to the vacuum level. A line also depends on its structure: bonds 0.02 Å shorter moved one molecule's Hf 4f by 0.22 eV.", "substrate": {"about": "Its own lines are of a hole on one atom near the clean slab's middle, which is only 4 Å under its outermost atoms, moved by their initial-state shifts to the mean of that element's atoms there.", "binding_energy_eV": {"Hf 4f7/2": {"r²SCAN": 21.57, "HSE06": 21.54, "PBEsol": 21.24}, "O 1s": {"r²SCAN": 535.48, "HSE06": 535.48, "PBEsol": 535.65}}, "standard_deviation_of_those_atoms'_levels_in_r²SCAN_eV": {"Hf": 0.1, "O": 0.33}, "electronic_permittivity_in_the_slab's_middle_in_r²SCAN": 4.5, "change_of_the_vacuum_level_from_the_clean_face's_in_r²SCAN_eV": -0.63}, "lines": [{"line": "Hf 4f7/2", "atom": "Hf1", "which_is": "Hf in Hf(NEtMe)4, bonded to 4 N, and to 2 O of the surface", "atoms_like_it_with_itself": 1, "bond_lengths_ang": {"N": [2.06, 2.09, 2.24, 2.3], "surface O": [2.15, 2.39]}, "height_over_the_clean_face's_outermost_heavy_atom_ang": 1.6, "binding_energy_eV": {"r²SCAN": 20.66, "HSE06": 20.63, "PBEsol": 20.35}, "shifts": [{"from": "the substrate's own line", "eV": {"r²SCAN": -0.91, "HSE06": -0.91, "PBEsol": -0.89}, "initial-state_part_in_r²SCAN_eV": -0.85, "final-state_part_in_r²SCAN_eV": -0.06}, {"from": "free Hf(NEtMe)4's Hf bonded to 4 N", "eV": {"r²SCAN": 0.52, "HSE06": 0.5, "PBEsol": 0.49}, "initial-state_part_in_r²SCAN_eV": 1.41, "final-state_part_in_r²SCAN_eV": -0.89}], "in_r²SCAN": {"bader_charge_without_and_with_the_hole_e": [2.48, 2.51], "species'_gain_of_bader_electrons_with_the_hole": 0.28, "correction_for_the_hole's_images_already_included_eV": 2.76}}, {"line": "N 1s", "atom": "N2", "which_is": "N in Hf(NEtMe)4, bonded to 2 C and Hf, and to Hf of the surface", "atoms_like_it_with_itself": 2, "bond_lengths_ang": {"C": [1.47, 1.47], "Hf": [2.24], "surface Hf": [2.3]}, "height_over_the_clean_face's_outermost_heavy_atom_ang": 1.4, "binding_energy_eV": {"r²SCAN": 402.71, "HSE06": 402.78, "PBEsol": 402.89}, "shifts": [{"from": "free Hf(NEtMe)4's N bonded to 2 C and Hf", "eV": {"r²SCAN": -0.03, "HSE06": -0.02, "PBEsol": -0.03}, "initial-state_part_in_r²SCAN_eV": 0.97, "final-state_part_in_r²SCAN_eV": -1.0}], "in_r²SCAN": {"bader_charge_without_and_with_the_hole_e": [-1.31, -1.21], "species'_gain_of_bader_electrons_with_the_hole": 0.21, "range_of_the_like_atoms'_initial-state_shifts_from_this_one_eV": [0.0, 0.33], "correction_for_the_hole's_images_already_included_eV": 2.69}}, {"line": "C 1s", "atom": "C3", "which_is": "C in Hf(NEtMe)4, bonded to 2 H, N and C, and to Hf of the surface", "atoms_like_it_with_itself": 1, "bond_lengths_ang": {"H": [1.1, 1.12], "N": [1.47], "C": [1.53], "surface Hf": [2.88]}, "height_over_the_clean_face's_outermost_heavy_atom_ang": 1.2, "binding_energy_eV": {"r²SCAN": 290.89, "HSE06": 290.96, "PBEsol": 290.85}, "shifts": [{"from": "free Hf(NEtMe)4's C bonded to 2 H, N and C", "eV": {"r²SCAN": 0.07, "HSE06": 0.1, "PBEsol": 0.01}, "initial-state_part_in_r²SCAN_eV": 1.49, "final-state_part_in_r²SCAN_eV": -1.42}], "in_r²SCAN": {"bader_charge_without_and_with_the_hole_e": [0.33, -0.75], "species'_gain_of_bader_electrons_with_the_hole": 0.17, "correction_for_the_hole's_images_already_included_eV": 2.65}}, {"line": "N 1s", "atom": "N4", "which_is": "N in Hf(NEtMe)4, bonded to 2 C and Hf", "atoms_like_it_with_itself": 2, "bond_lengths_ang": {"C": [1.45, 1.46], "Hf": [2.09]}, "height_over_the_clean_face's_outermost_heavy_atom_ang": 2.7, "binding_energy_eV": {"r²SCAN": 402.25, "HSE06": 402.26, "PBEsol": 402.45}, "shifts": [{"from": "free Hf(NEtMe)4's N bonded to 2 C and Hf", "eV": {"r²SCAN": -0.52, "HSE06": -0.57, "PBEsol": -0.5}, "initial-state_part_in_r²SCAN_eV": 0.39, "final-state_part_in_r²SCAN_eV": -0.91}], "in_r²SCAN": {"bader_charge_without_and_with_the_hole_e": [-1.27, -1.2], "species'_gain_of_bader_electrons_with_the_hole": 0.18, "range_of_the_like_atoms'_initial-state_shifts_from_this_one_eV": [0.0, 0.35], "correction_for_the_hole's_images_already_included_eV": 2.82}}, {"line": "C 1s", "atom": "C5", "which_is": "C in Hf(NEtMe)4, bonded to 3 H and N", "atoms_like_it_with_itself": 4, "bond_lengths_ang": {"H": [1.09, 1.09, 1.1], "N": [1.47]}, "height_over_the_clean_face's_outermost_heavy_atom_ang": 1.7, "binding_energy_eV": {"r²SCAN": 290.09, "HSE06": 290.11, "PBEsol": 290.06}, "shifts": [{"from": "free Hf(NEtMe)4's C bonded to 3 H and N (the mean of 4 such atoms, at 290.79 eV in r²SCAN, which lie from 290.73 to 290.92)", "eV": {"r²SCAN": -0.69, "HSE06": -0.7, "PBEsol": -0.7}, "initial-state_part_in_r²SCAN_eV": 0.45, "final-state_part_in_r²SCAN_eV": -1.14}], "in_r²SCAN": {"bader_charge_without_and_with_the_hole_e": [0.37, -0.77], "species'_gain_of_bader_electrons_with_the_hole": 0.15, "range_of_the_like_atoms'_initial-state_shifts_from_this_one_eV": [-0.02, 0.17], "correction_for_the_hole's_images_already_included_eV": 2.7}}, {"line": "C 1s", "atom": "C6", "which_is": "C in Hf(NEtMe)4, bonded to 2 H, N and C", "atoms_like_it_with_itself": 3, "bond_lengths_ang": {"H": [1.1, 1.1], "N": [1.46], "C": [1.53]}, "height_over_the_clean_face's_outermost_heavy_atom_ang": 4.0, "binding_energy_eV": {"r²SCAN": 290.5, "HSE06": 290.51, "PBEsol": 290.54}, "shifts": [{"from": "free Hf(NEtMe)4's C bonded to 2 H, N and C", "eV": {"r²SCAN": -0.32, "HSE06": -0.35, "PBEsol": -0.29}, "initial-state_part_in_r²SCAN_eV": 0.62, "final-state_part_in_r²SCAN_eV": -0.94}], "in_r²SCAN": {"bader_charge_without_and_with_the_hole_e": [0.42, -0.74], "species'_gain_of_bader_electrons_with_the_hole": 0.16, "range_of_the_like_atoms'_initial-state_shifts_from_this_one_eV": [-0.06, 0.11], "correction_for_the_hole's_images_already_included_eV": 2.98}}, {"line": "C 1s", "atom": "C7", "which_is": "C in Hf(NEtMe)4, bonded to 3 H and C", "atoms_like_it_with_itself": 4, "bond_lengths_ang": {"H": [1.09, 1.09, 1.09], "C": [1.53]}, "height_over_the_clean_face's_outermost_heavy_atom_ang": 5.0, "binding_energy_eV": {"r²SCAN": 289.9, "HSE06": 289.89, "PBEsol": 289.93}, "shifts": [{"from": "free Hf(NEtMe)4's C bonded to 3 H and C", "eV": {"r²SCAN": -0.21, "HSE06": -0.22, "PBEsol": -0.17}, "initial-state_part_in_r²SCAN_eV": 0.62, "final-state_part_in_r²SCAN_eV": -0.83}], "in_r²SCAN": {"bader_charge_without_and_with_the_hole_e": [0.0, -1.09], "species'_gain_of_bader_electrons_with_the_hole": 0.15, "range_of_the_like_atoms'_initial-state_shifts_from_this_one_eV": [-0.01, 0.24], "correction_for_the_hole's_images_already_included_eV": 3.12}}, {"line": "Hf 4f7/2", "atom": "Hf8", "which_is": "surface Hf bonded to 6 O and H, and to C of the species", "atoms_like_it_with_itself": 1, "bond_lengths_ang": {"O": [2.06, 2.08, 2.1, 2.11, 2.11, 2.14], "H": [2.24], "species C": [2.88]}, "height_over_the_clean_face's_outermost_heavy_atom_ang": -1.5, "binding_energy_eV": {"r²SCAN": 21.54, "HSE06": 21.56, "PBEsol": 21.18}, "shifts": [{"from": "the substrate's own line", "eV": {"r²SCAN": -0.03, "HSE06": 0.02, "PBEsol": -0.06}, "initial-state_part_in_r²SCAN_eV": 0.0, "final-state_part_in_r²SCAN_eV": -0.03}], "in_r²SCAN": {"bader_charge_without_and_with_the_hole_e": [2.6, 2.72], "correction_for_the_hole's_images_already_included_eV": 2.45}}, {"line": "O 1s", "atom": "O9", "which_is": "surface O bonded to 3 Hf, and to Hf of the species", "atoms_like_it_with_itself": 1, "bond_lengths_ang": {"Hf": [2.18, 2.31, 2.33], "species Hf": [2.39]}, "height_over_the_clean_face's_outermost_heavy_atom_ang": -0.4, "binding_energy_eV": {"r²SCAN": 535.26, "HSE06": 535.25, "PBEsol": 535.4}, "shifts": [{"from": "the substrate's own line", "eV": {"r²SCAN": -0.22, "HSE06": -0.24, "PBEsol": -0.25}, "initial-state_part_in_r²SCAN_eV": -0.09, "final-state_part_in_r²SCAN_eV": -0.13}], "in_r²SCAN": {"bader_charge_without_and_with_the_hole_e": [-1.38, -0.84], "correction_for_the_hole's_images_already_included_eV": 2.53}}, {"line": "Hf 4f7/2", "atom": "Hf10", "which_is": "surface Hf bonded to 6 O, and to N of the species", "atoms_like_it_with_itself": 2, "bond_lengths_ang": {"O": [2.06, 2.09, 2.16, 2.16, 2.16, 2.33], "species N": [2.3]}, "height_over_the_clean_face's_outermost_heavy_atom_ang": -0.8, "binding_energy_eV": {"r²SCAN": 21.32, "HSE06": 21.3, "PBEsol": 21.0}, "shifts": [{"from": "the substrate's own line", "eV": {"r²SCAN": -0.24, "HSE06": -0.24, "PBEsol": -0.24}, "initial-state_part_in_r²SCAN_eV": -0.21, "final-state_part_in_r²SCAN_eV": -0.03}], "in_r²SCAN": {"bader_charge_without_and_with_the_hole_e": [2.62, 2.74], "range_of_the_like_atoms'_initial-state_shifts_from_this_one_eV": [0.0, 0.18], "correction_for_the_hole's_images_already_included_eV": 2.51}}, {"line": "O 1s", "atom": "O11", "which_is": "surface O bonded to 2 Hf, and to Hf of the species", "atoms_like_it_with_itself": 1, "bond_lengths_ang": {"Hf": [2.06, 2.16], "species Hf": [2.15]}, "height_over_the_clean_face's_outermost_heavy_atom_ang": 0.1, "binding_energy_eV": {"r²SCAN": 534.82, "HSE06": 534.8, "PBEsol": 535.0}, "shifts": [{"from": "the substrate's own line", "eV": {"r²SCAN": -0.66, "HSE06": -0.69, "PBEsol": -0.65}, "initial-state_part_in_r²SCAN_eV": -0.66, "final-state_part_in_r²SCAN_eV": 0.0}], "in_r²SCAN": {"bader_charge_without_and_with_the_hole_e": [-1.31, -0.8], "correction_for_the_hole's_images_already_included_eV": 2.56}}], "agreement_of_the_functionals": {"shifts_whose_sign_they_agree_on": 9, "shifts_whose_sign_they_disagree_on": 0, "other_shifts_within_0.1_eV_of_zero_in_one_or_more": 3, "their_mean_span": "0.04 eV, or 11% of the shifts' mean size"}, "clean_face's_top_atoms'_binding_energies_in_r²SCAN_eV": ["O bonded to 2 Hf, 0.0 Å deep: 534.35", "Hf bonded to 6 O, 1.4 Å deep: 21.67", "O bonded to 3 Hf, 0.5 Å deep: 535.17", "Hf bonded to 7 O, 1.4 Å deep: 21.33", "O bonded to 4 Hf, 2.2 Å deep: 535.37", "O bonded to 3 Hf, 1.0 Å deep: 535.04", "O bonded to 3 Hf, 2.5 Å deep: 535.28"], "structure": {"about": "In Å, with z along the outward normal. The atoms with lines are numbered, and the rest of the species and the slab's nearest atoms follow.", "cell_ang": [[11.87, 0.0, 0.0], [-4.945, 11.033, 0.0], [0.0, 0.0, 25.0]], "atoms": ["Hf1 0.00 0.00 0.00", "N2 -0.61 2.14 -0.22", "C3 1.61 -2.68 -0.42", "N4 -1.77 -0.39 1.03", "C5 -2.00 2.46 0.08", "C6 -2.01 0.06 2.39", "C7 -2.25 -1.06 3.41", "Hf8 2.40 -3.29 -3.12", "O9 -1.30 -0.02 -2.01", "Hf10 -0.20 1.98 -2.48", "O11 1.30 0.74 -1.55", "C 2.18 -3.09 0.94", "N 0.21 -2.24 -0.49", "C -0.59 -3.14 0.36", "H 2.06 -2.29 1.67", "H 1.71 -4.00 1.32", "H 3.24 -3.29 0.82", "H 1.71 -3.63 -1.01", "H 2.26 -1.90 -0.83", "H -1.65 -2.97 0.22", "H -0.38 -4.19 0.11", "H -0.36 -3.00 1.42", "C 3.98 -0.02 1.32", "C 2.74 0.87 1.24", "N 1.47 0.18 1.43", "C 1.31 -0.25 2.81", "H 3.94 -0.79 0.55", "H 4.08 -0.51 2.29", "H 4.88 0.58 1.16", "H 2.83 1.68 1.98", "H 2.73 1.34 0.25", "H 2.16 -0.84 3.16", "H 0.42 -0.87 2.93", "H 1.21 0.61 3.50", "C 0.17 3.30 1.89", "C 0.27 3.16 0.37", "H 0.41 2.36 2.38", "H -0.82 3.62 2.20", "H 0.89 4.06 2.23", "H 0.04 4.15 -0.07", "H 1.30 2.93 0.10", "H -2.68 1.87 -0.55", "H -2.23 3.52 -0.11", "H -2.27 2.23 1.11", "C -3.01 -0.86 0.44", "H -3.16 -1.62 3.17", "H -2.38 -0.64 4.41", "H -1.42 -1.76 3.43", "H -1.17 0.67 2.73", "H -2.89 0.73 2.42", "H -3.75 -0.04 0.33", "H -3.51 -1.64 1.03", "H -2.86 -1.30 -0.55", "Hf 2.46 0.12 -3.14", "O 0.45 -3.90 -2.85", "O 1.18 3.51 -2.53", "O 2.82 -5.26 -3.64", "O 0.83 1.12 -4.08", "O 2.05 -3.36 -5.19", "O 3.64 -1.72 -3.79", "O 1.25 -1.52 -3.03", "O 4.30 -3.70 -2.22", "O -1.97 1.91 -3.73", "O -1.27 3.85 -2.24", "Hf -3.19 0.37 -3.01", "Hf -0.71 -2.15 -2.69", "O -1.96 -3.71 -2.09", "O -2.73 -1.61 -3.50", "O -4.87 -2.71 -1.63", "O -4.32 2.16 -2.76", "O -4.20 4.70 -1.65", "O 4.31 0.06 -2.08", "Hf -0.06 5.35 -2.84", "Hf -0.81 -5.53 -2.57", "Hf -3.16 3.85 -3.11", "O -5.11 -0.15 -2.54", "O 3.48 2.04 -3.58"]}, "run_times": ["the ground state of a slab in VASP, in PBEsol and then r²SCAN and then HSE06, with its answer to a field (157 atoms): 4,282 s on 16 vCPUs (Intel Xeon).", "a core hole of a slab in VASP, in PBEsol and then r²SCAN and then HSE06, 11 runs (157 atoms): 2,249 to 5,012 s each on 16 vCPUs (AMD EPYC, Intel Xeon)."]}